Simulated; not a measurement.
{"formula": "LaY2Ni", "space_group": "Pnma", "property": "relaxed structure and formation energy", "method": {"name": "r²SCAN", "program": "dft", "known_error": "On alloys and other crystals with few anions or none in our tests, it missed measured formation enthalpies by 0.05 eV per atom and volumes by 1.5% on average. Its competing phases and elements may have used any of our builds. Put on one zero, their energies agreed within 0.13 meV per atom in nine of ten, but about one magnetic run in fifty ended in another state."}, "notes": ["A learned potential took the relaxation's first steps, and DFT finished it. No distortion of lower symmetry was looked for, except any that an order of spins or orbitals brings, so the crystal may be unstable against one.", "The hull is built from a list of measured and predicted phases of these elements, in the same method. Most of those were relaxed by a learned potential and then loosely by DFT, which in a few left the potential's cell as it was.", "In our tests the cohesive energies of 22 transition metals missed by 0.4 eV per atom on average, and a compound carries its elements' errors in proportion.", "The states at the Fermi level are averaged over about 0.1 eV.", "The formation energy is relative to double hcp La, hcp Y (ferromagnetic in r²SCAN, unlike the real metal; the moments lower that metal by about 40 meV per Y atom) and ferromagnetic fcc Ni.", "Our list of phases has no other structure of this formula, so none was compared."], "caution": "Some of these results are doubtful; see the notes after them.", "structure": {"cell": {"a": 6.968, "b": 10.008, "c": 6.451}, "sites": [["La", "4c", 0.0486, 0.25, 0.1401], ["Y", "8d", 0.1636, 0.0691, 0.6789], ["Ni", "4c", 0.3784, 0.25, 0.9403]], "relaxed_in": "r²SCAN", "before_relaxation": {"source": "a calculated one from the Alexandria database", "space_group": "Pnma", "cell": {"a": 6.992, "b": 9.77, "c": 6.508}, "sites": [["La", "4c", 0.038, 0.25, 0.1432], ["Y", "8d", 0.1716, 0.068, 0.6759], ["Ni", "4c", 0.3823, 0.25, 0.9385]]}}, "values": {"formation_energy_eV_per_atom": -0.19, "energy_above_hull_meV_per_atom": 7, "cohesive_energy_eV_per_atom": 4.4, "band_gap_eV": 0.0, "states_at_fermi_level_per_eV_per_atom": 0.66, "unenhanced_sommerfeld_coefficient_mJ_per_K2_per_mol_of_atoms": 1.57, "density_g_per_cm3": 5.54, "volume_Å3_per_atom": 28.11, "magnetic_order": "ferromagnetic", "kind_of_order_is_decided_in_this_method": true, "net_moment_μB_per_formula_unit": 0.96, "dimensions_of_bonding": 3, "is_polar": false, "nearest_neighbours_Å": {"La–Ni": 2.63, "Y–Ni": 2.8}, "neighbours": {"La": "2 Ni at 2.63 and 2.96 Å (143° apart), 8 Y at 3.57 to 3.84 Å and 2 La at 3.76 Å", "Y": "3 Ni (1 at 2.80, 1 at 2.89 and 1 at 3.56 Å, the nearest two 97° apart), 6 Y at 3.53 to 3.71 Å and 4 La at 3.57 to 3.84 Å", "Ni": "2 La at 2.63 and 2.96 Å and 6 Y (2 at 2.80, 2 at 2.89 and 2 at 3.56 Å)"}, "lowest_mixture_of_other_formulas": [{"formula": "Y3Ni", "space_group": "Pnma", "share_of_atoms": 0.5, "formation_energy_eV_per_atom": -0.206, "structure_is_from": "the Materials Project"}, {"formula": "YNi", "space_group": "Pnma", "share_of_atoms": 0.25, "formation_energy_eV_per_atom": -0.374, "structure_is_from": "the Materials Project"}, {"formula": "La", "share_of_atoms": 0.25}], "energy_above_that_mixture_meV_per_atom": 7}, "notes_on_the_results": {"notes": ["The relaxed crystal is itself among the listed phases, one from Alexandria.", "DFT often gives a metal weak moments that the real one lacks, so this one's may not be real."]}, "run_times": {"relaxation_and_ground_state": ["The learned potential PET-OMat, first guess at the structure, which DFT may not use (16 atoms): 7 s on 4 vCPUs (Intel Xeon).", "r²SCAN single point, 2 runs (16 atoms): 16 s (90 k-points, light settings) and 56 s (24 k-points, spin-polarised) on 4 vCPUs (AMD EPYC).", "r²SCAN single point, 9 runs (16 atoms): from 13 s (192 k-points) to 78 s (90 k-points, spin-polarised, light settings) on 16 vCPUs, summing to 6.3 min.", "r²SCAN relaxation, 2 runs (16 atoms): 29 s (90 k-points, 7 steps) and 86 s (96 k-points, spin-polarised, 6 steps) on 16 vCPUs (AMD EPYC).", "r²SCAN single point with band energies (16 atoms, 192 k-points, bands at 116 k-points, spin-polarised): 52 s on 16 vCPUs (AMD EPYC).", "Together these used 2.5 vCPU-hours."]}}